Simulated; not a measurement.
{"formula": "Ta3SBr7", "space_group": "Cm", "property": "electronic permittivity and Born charges", "method": {"name": "HSE06 perturbation theory, with the ions held, on the structure from r²SCAN+rVV10", "program": "dft", "known_error": "In our tests of HSE06 on 19 crystals without moments, the electronic permittivity was typically 2% from the measured one, and at worst 35% too low."}, "notes": ["The indices and the reflectance, at normal incidence, hold well below the gap and above the vibrations, and the polarisability is by Clausius and Mossotti's relation. A single permittivity is a mean over directions, and the single index and the reflectance follow from the mean electronic permittivity. The principal indices are listed lowest first, and the birefringence is their spread.", "Tensors have x along a and y in the plane of a and b, and a Born tensor is that of the atom at its site's listed position, with a row for each direction of the field. An element's sites are numbered in the structure's order.", "The structure's stability wasn't tested in HSE06.", "The values leave out spin–orbit coupling."], "caution": "Some of these results are doubtful; see the notes after them.", "values": {"electronic_permittivity": 5.57, "refractive_index": 2.36, "principal_refractive_indices": [2.049, 2.5, 2.505], "birefringence": 0.456, "reflectance_below_the_gap": 0.164, "electronic_polarisability_Å3_per_formula_unit": 39.6, "electronic_permittivity_tensor": [[6.25, 0, -0.01], [0, 6.27, 0], [-0.01, 0, 4.2]], "born_charges_e": [{"site": "Ta1", "mean": 2.04, "tensor": [[3.15, 0, 1.2], [0, 1.54, 0], [0.45, 0, 1.44]]}, {"site": "Ta2", "mean": 2.01, "tensor": [[1.93, 0.68, -0.59], [0.69, 2.73, -1.06], [-0.25, -0.44, 1.37]]}, {"site": "S", "mean": -0.4, "tensor": [[-0.24, 0, 0.02], [0, -0.29, 0], [0.01, 0, -0.67]]}, {"site": "Br1", "mean": -0.45, "tensor": [[-0.48, 0, -0.46], [0, -0.41, 0], [-0.44, 0, -0.47]]}, {"site": "Br2", "mean": -1.12, "tensor": [[-0.5, 0, 0.03], [0, -2.29, 0], [-0.08, 0, -0.55]]}, {"site": "Br3", "mean": -0.92, "tensor": [[-1.21, 0, -0.01], [0, -1.23, 0], [0, 0, -0.34]]}, {"site": "Br4", "mean": -0.47, "tensor": [[-0.44, 0.04, 0.24], [0.04, -0.44, -0.38], [0.23, -0.36, -0.53]]}, {"site": "Br5", "mean": -1.12, "tensor": [[-1.86, -0.79, -0.03], [-0.77, -0.95, 0.04], [0.05, -0.07, -0.54]]}]}, "structure": {"cell": {"a": 12.271, "b": 7.081, "c": 8.775, "beta": 133.88}, "sites": [["Ta", "2a", 0, 0, 0], ["Ta", "4b", 0.2015, 0.2007, 0.0014], ["S", "2a", -0.0016, 0, 0.7253], ["Br", "2a", 0.4367, 0, 0.2709], ["Br", "2a", 0.5209, 0, 0.7766], ["Br", "2a", 0.91, 0, 0.2203], ["Br", "4b", 0.1819, 0.2534, 0.2686], ["Br", "4b", 0.2736, 0.2463, 0.7758]], "relaxed_in": "r²SCAN+rVV10", "starting_structure": "a calculated one from the Materials Project"}, "ground_state": {"method": "r²SCAN+rVV10", "program": "dft", "energy_above_hull_meV_per_atom": 0, "magnetic_order": "none"}, "notes_on_the_results": {"notes": ["Light that passes straight through the layers has indices of 2.500 and 2.505, which differ by 0.005.", "Where the gap without exact exchange is narrow or closed, as it is here, HSE06's electronic permittivity can be far off.", "The remaining notes are on the crystal's structure and ground state.", "At its size, the gap in r²SCAN+rVV10 is typically 20 to 40% too narrow, by our tests, and can be under half the real one."]}, "run_times": {"this_property": ["HSE06 single point (11 atoms, 3×3×3 k-mesh): 19 s on 16 vCPUs (AMD EPYC).", "HSE06 DFPT permittivity and Born charges with their ground state (11 atoms, 3×3×3 k-mesh, further k-points of its own for the field's response): 72 s on 32 vCPUs (AMD EPYC).", "Together these used 43 vCPU-minutes."]}}